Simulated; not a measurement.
{"film": "amorphous In–Hf oxide (In:Hf = 5:1)", "defect": "one added H", "series": "Added H atoms in amorphous In–Hf oxide (In:Hf = 5:1), from site to site", "method": "Plane-wave PAW DFT in our DFT code, at the one k-point (¼, ¼, ¼) and at the film's own fixed lattice. r²SCAN found the structures, with the middle of a smooth cutoff at 330 eV in the searches and then at 540 eV. HSE06, DD-PBE0 and HISS are single points at those structures, at 510 eV. DD-PBE0 has 1/ε∞ = 0.243 of exact exchange, by the film's calculated ε∞, and HISS is a double range-separated hybrid. An even number of electrons was relaxed without spin, and then tested for a lower magnetic state in r²SCAN, but in the hybrids only at saddles with a narrow gap. \"HSE06, relaxed\" is no single point, but has each structure converged again in HSE06. At each charge DFT relaxed starting structures about the site, and for a full shell that stayed there a learned potential proposed more. The lowest form at the site was taken, which needn't be the lowest in the cell. Where hops were searched, it then settled, step by step, into any lower minimum that it reaches with its electrons kept, either over less than 0.2 eV or, if that minimum is no hop away, by a way no higher than its lowest hop. Values are for the settled form unless they say otherwise. H was searched throughout one sphere, of radius 3.5 Å about an O, so its forms lie at different places. At +1 it's a hydroxyl. At −1 it was searched as H⁻ on metal, and separately as a hydroxyl beside two electrons that metals trap within 4.2 Å of the H, and a level takes the lower of those in each method unless it says otherwise. That second search mostly began by drawing two metals together as the O between them made way, or by making room for a lone pair on any Sn, Sb or Ge. It had no learned potential, hops or settling, so how fast its form arises is unknown, and charge 0 wasn't started from it. A formation energy has the Fermi level at the conduction edge, counts O from ½O₂ and H from ½H₂ at rest, and has Kumagai and Oba's correction for a charge's images. A level (q/q′) is the Fermi level at which those charges tie. Levels are counted from the same method's conduction edge in the perfect cell, with its atoms at rest, so a negative one is in the gap and a positive one in the band. That edge is at Γ, from a 2×2×2 mesh. Electrons that spread over more than a quarter of the atoms are the band's, and give no value. Atoms' shares and charges, lengths and harmonic wavenumbers are r²SCAN's. A free energy adds the ideal gas and three modes for each atom that comes or goes, and no other change in the film's vibrations or edges. To see whether the glass itself had relaxed, each full shell's form was undone, with any missing O put back in the best of up to 25 holes. A form one hop away wasn't, and may include such a gain. It's the end of one of the lowest few hops, and others may end lower. A metal counts as bonded to O and to H within 2.65 and 2.45 Å for In and 2.75 and 2.45 Å for Hf. A bond to O is broken or made if it passes that by 0.15 Å on both sides. Coordinates are in Å from the O, the vacant site, the H or the middle of two H.", "film's_making": "The film is modelled by 6 cubic and periodic cells of 155 atoms, with no surface and no hydrogen of their own. They're fully oxidised (In at +3, Hf at +4), so no cation dopes them, and they have no carriers. A learned potential cooled each from a melt, at 30 K/ps from 1,900 to 700 K, at no pressure. Its cations began mixed at random, and cells so small can't show whether they would separate. 5 more of this film's cells were dropped for beginning to crystallise. r²SCAN relaxed the cells to zero pressure, though a cube keeps a shear stress, mostly of 1 to 2 GPa, and aged them: it put a vacancy (neutral, and +2) or a proton at each O, or a hydride beside each metal atom, relaxed, undid that and relaxed again, and kept forms that were over 0.04 eV lower with no O–O or metal–metal bond. A wider search can still find lower ones. A sputtered or ALD film isn't made so, and its structure may differ.", "known_errors": "A random sample of defects was repeated, across some tens of amorphous oxides of In or Sn with various other cations. At the same structures, 34 r²SCAN levels differed in VASP by 0.03 eV, and 70 formation energies by 0.05 (root mean squares; 2 and 4% of the gap). From each method's conduction edge, 136 levels lay on average 0.53 eV higher in r²SCAN than in the RPA with G₀W₀'s edge, and 0.38 higher in HSE06 (20 and 14% of G₀W₀'s gap). DD-PBE0's and HISS's differed from the RPA's by 2 and 4% of it (root mean squares), though their gaps are 19 and 23% wider. None of those was a one-electron level, or that of a hydroxyl's own search. At 16 sites in ten oxides with other cations than In, Ga and Zn, about 50% more starts were added to r²SCAN's search for a hydroxyl at −1. Fourteen kept their energy within 0.05 eV. One came out 0.09 eV higher, and one 0.74 lower, which lowers its level by about a third of r²SCAN's gap. The following tests are of the same methods in amorphous In–Ga–Zn oxides. At 34 sites r²SCAN's search was repeated with twice the effort and another seed. Of their 60 forms, 49 kept their energy within 0.05 eV. Seven came out lower, by up to 0.4 eV (about 30% of r²SCAN's gap), and four higher, by up to 0.75. Forms in five compositions were relaxed again in cells eight times as large, in r²SCAN at the lower cutoff and with no new search. Some bare vacancies then gave their electrons to the band, and fell by 0.4 to 1.5 eV (30% of r²SCAN's gap or more), so the small cell can hold forms that a film wouldn't. They were all three neutral ones whose filled level lay within 0.3 eV of the conduction edge, three of 13 from there to 0.7, and seven of nine at +1 within 0.6, but none of 13 deeper forms. With electrons kept at the defect, 39 levels moved by 0.05 eV (root mean square; 4% of that gap), and 81 formation energies by 0.06, but 20 others, in which more than five atoms move over 0.5 Å, by 0.18 (15%). Those tests were made before the hydroxyl was searched at −1. With about twice the starts its energy stayed within 0.05 eV at 17 of 24 sites, fell at six, by up to 0.3 eV (about 25% of r²SCAN's gap), and rose at one, by 0.4. A site then also starts from the whole cell's other minima, which lowered about one in eight, by a median of 0.3 eV and up to 1.2. Others may be missed by as much. In cells eight times as large, 20 forms with two electrons trapped beside one H were relaxed again too. Five of the nine whose filled level lay over r²SCAN's conduction edge or within 0.3 eV of it gave them to the band, but none of 11 deeper ones. With their electrons kept, their levels moved by 0.05 eV (root mean square; 3% of r²SCAN's gap). With the hydroxyl, 13 r²SCAN levels differed in VASP by 0.02 eV (2% of the gap), and 11 lay on average 0.57 eV over the RPA's, HSE06's 0.36 over, DD-PBE0's 0.04 under and HISS's 0.06 over (19, 12, 1 and 2% of G₀W₀'s gap). The correction for images puts its whole charge at the H, which by a model of two point charges lowers its level by about 0.02 eV.", "lab_check": "Nothing that this method gives for defects in this film has been checked against measurements. Against six measured amorphous oxides with Sn or Mg, HSE06's gaps were on average 31% too narrow, and HISS's and DD-PBE0's 12 and 15% off (root mean squares). What follows is of the same method in oxides of In, Ga and Zn alone. We found no measured thermodynamic level or formation energy of this defect in an amorphous film, so those and their trends with composition are unchecked. r²SCAN and HSE06 make H a shallow donor in crystalline ZnO, In₂O₃ and β-Ga₂O₃, as H or muonium is observed to be, while DD-PBE0 and HISS put its (+1/−1) level 0.3 eV under β-Ga₂O₃'s conduction edge. In dense amorphous InGaZnO₄ each method makes the lowest H⁺ stabler than the lowest H⁻ up to the conduction edge, in all eight cells, and in HSE06 no neutral atom was stable at any of 58 sites, as measured carriers and muons imply. A hydroxyl beside two trapped electrons, which was searched after that check, is stabler than the cell's lowest H⁺ at the edge in one of them in DD-PBE0 and HISS, and in none in r²SCAN or HSE06. With no bar set, H⁻'s filled level there (at the 50 or so sites where it stood out from the valence band) was on average 27% shallower in HSE06 than a measured state that grows with H but may be OH's, and 3 to 6% deeper in HISS and DD-PBE0. Five of hydrogen's harmonic wavenumbers in crystalline ZnO and In₂O₃ were 5.3% from measured ones in r²SCAN (root mean square, with the stretches' anharmonicity taken out), which just misses our bar of 5%. HSE06's gap of amorphous InGaZnO₄ is 21% under measured ones, and DD-PBE0's and HISS's are 8 to 9% over.", "cell": {"atoms": "In50 Hf10 O95", "side_Å": 12.74, "film's_density_g/cm³": 7.47}, "site": "cell 4, site 87, an O that was chosen at random, apart from its cell's others", "cell's_gap_eV": {"r²SCAN": 1.6, "HSE06": 2.51, "DD-PBE0": 3.15, "HISS": 3.37, "HSE06, relaxed": 2.57}, "calculated_static_permittivity_in_the_correction": 18.2, "charges": [{"charge": "+1", "starting_structures": "56, of which 13 went to another place or bonding", "hydrogen_is": "a hydroxyl", "hydrogen": [{"nearest_O_Å": 0.972, "next_O_Å": 2.04, "between_those_O_Å": 2.6, "nearest_O's_metals": "In at 2.21 Å (6 O), In at 2.28 Å (6 O), In at 2.36 Å (6 O)", "Bader_charge_e": 0.58}], "from_the_chosen_site_Å": 4.08, "film's_change": {"furthest_move": "O by 0.42 Å", "bonds_broken": "1 In–O", "bonds_made": "1 In–O"}, "atoms_within_3.5_Å_xyz": "H 0.00 0.00 0.00; O -0.66 0.33 -0.62; O 1.33 1.40 0.65; In 0.70 -0.03 -2.41; O 1.71 -1.50 -1.16; In -0.45 2.56 0.14; In -2.14 -1.26 -1.07; O -1.18 -2.59 0.27; In 0.80 0.84 2.62; O 1.17 -1.22 2.36; O -0.61 -1.89 -2.51; In 2.61 -1.90 0.69; In 3.14 1.09 -0.32; In 0.40 -3.26 -1.12; O -0.41 2.63 2.24", "H's_wavenumbers_cm⁻¹": [3632, 901, 715], "formation_energy_eV": {"r²SCAN": -0.75, "HSE06": -0.65, "DD-PBE0": -0.35, "HISS": -0.38, "HSE06, relaxed": -0.63}, "of_which_the_images'_correction_in_r²SCAN_eV": 0.08}, {"charge": "0", "searched_without": "any start from the hydroxyl beside trapped electrons, which with one electron may be a form too, and the lowest", "starting_structures": "2, of which 1 trapped their charge elsewhere in the film and 1 gave electrons to the conduction band", "no_form": "r²SCAN found none here, and the hybrids weren't tried."}, {"charge": "−1", "searched_as": "H⁻ on metal", "starting_structures": "45, of which 2 went to another place or bonding and 5 gave electrons to the conduction band", "hydrogen_is": "H on metal", "hydrogen": [{"nearest_O_Å": 2.537, "its_metals": "In at 1.80 Å (4 O), In at 1.89 Å (5 O)", "Bader_charge_e": -0.38}], "from_the_chosen_site_Å": 1.07, "film's_change": {"furthest_move": "O by 1.48 Å", "move_over_0.5_Å": "2 O and 1 In", "bonds_broken": "2 In–O", "bonds_made": "2 In–O"}, "atoms_within_3.5_Å_xyz": "H 0.00 0.00 0.00; In -0.42 1.75 0.08; In -1.29 -1.23 0.63; O 0.24 1.36 2.13; O 0.19 -2.59 -0.14; O -2.04 -1.04 -1.35; O -1.23 1.75 -1.94; O 2.16 -1.26 1.60; O -0.34 -1.92 2.50; O 2.96 -0.98 -1.07; In 2.24 0.64 2.33; O 0.77 -1.68 -2.87; O -2.19 2.58 0.81", "H's_wavenumbers_cm⁻¹": [1613, 937, 680], "formation_energy_eV": {"r²SCAN": 0.41, "HSE06": 0.4, "DD-PBE0": 0.09, "HISS": 0.14, "HSE06, relaxed": 0.37}, "of_which_the_images'_correction_in_r²SCAN_eV": 0.07, "a_lower_form_one_hop_away": {"hop": "from H on metal to a hydroxyl", "barrier_in_r²SCAN_eV": 0.79, "formation_energy_eV": {"r²SCAN": -0.3, "HSE06": -0.42, "DD-PBE0": -0.73, "HISS": -0.62, "HSE06, relaxed": -0.46}}, "to_add_for_a_free_energy_eV": {"for its H, against 0.05 bar of H₂": {"100 °C": 0.32}}}, {"charge": "−1", "searched_as": "a hydroxyl beside two trapped electrons", "starting_structures": "96, of which 34 gave electrons to the conduction band, 7 went to another place or bonding and 7 trapped their charge elsewhere in the film", "hydrogen_is": "a hydroxyl", "hydrogen": [{"nearest_O_Å": 0.988, "next_O_Å": 1.73, "between_those_O_Å": 2.7, "nearest_O's_metals": "In at 2.10 Å (5 O), In at 2.20 Å (5 O)", "Bader_charge_e": 0.59}], "trapped_electrons": {"of_the_highest_filled_level": "In with 3 O has 24% (and gains 0.60 e), In with 5 O has 17% (and gains 0.45 e)", "closest_of_those_metals": "In–In at 2.74 Å, against 3.22 in the perfect film"}, "from_the_chosen_site_Å": 2.42, "film's_change": {"furthest_move": "O by 1.79 Å", "move_over_0.5_Å": "2 O and 2 In", "bonds_broken": "3 In–O", "bonds_made": "2 In–O"}, "atoms_within_3.5_Å_xyz": "H 0.00 0.00 0.00; O 0.36 0.40 -0.83; O -0.37 -0.62 1.57; In 0.16 2.44 -0.34; Hf -1.48 -2.07 0.62; In 2.46 -0.25 -0.91; In 1.43 0.68 2.30; O -1.81 2.15 0.37; O -0.31 -2.70 -0.85; O 2.72 1.03 0.70; O -2.67 -1.19 -0.90; O 0.68 2.59 1.77; In -3.03 0.87 -0.72", "H's_wavenumbers_cm⁻¹": [3236, 1056, 939], "trapped_electrons'_Kohn–Sham_level_eV": {"r²SCAN": -0.75, "HSE06": -1.33, "DD-PBE0": -1.96, "HISS": -1.88, "HSE06, relaxed": -1.38}, "formation_energy_eV": {"r²SCAN": -0.3, "HSE06": -0.42, "DD-PBE0": -0.73, "HISS": -0.62, "HSE06, relaxed": -0.46}, "of_which_the_images'_correction_in_r²SCAN_eV": 0.07, "relaxed_at_+1,_in_r²SCAN_at_the_lower_cutoff": {"over_the_form_given_at_+1_eV": 0.96, "film's_furthest_atom_from_its_first_place_Å": 1.07}}], "level_(+1/−1)_from_the_conduction_edge_eV": {"r²SCAN": 0.22, "HSE06": 0.11, "DD-PBE0": -0.19, "HISS": -0.12, "HSE06, relaxed": 0.09}, "that_level_with_each_form_at_−1_eV": {"searched as H⁻ on metal": {"r²SCAN": 0.58, "HSE06": 0.52, "DD-PBE0": 0.22, "HISS": 0.26, "HSE06, relaxed": 0.5}, "searched as a hydroxyl beside two trapped electrons": {"r²SCAN": 0.22, "HSE06": 0.11, "DD-PBE0": -0.19, "HISS": -0.12, "HSE06, relaxed": 0.09}}, "that_level_with_the_lower_forms_one_hop_away_eV": {"r²SCAN": 0.22, "HSE06": 0.11, "DD-PBE0": -0.19, "HISS": -0.12, "HSE06, relaxed": 0.09}, "stable_charge_at_the_conduction_edge,_before_any_hop": {"r²SCAN": "+1", "HSE06": "+1", "DD-PBE0": "−1", "HISS": "−1", "HSE06, relaxed": "+1"}, "those_methods_agree_on_it": false, "notes": ["At charge +1, it settled outside the places or the bonding that were searched, and the values are for where it went.", "In the first form at −1, the film doesn't go back once the defect is undone, but in r²SCAN stays 0.10 eV over where it began.", "In the second form at −1, the film doesn't go back once the defect is undone, but in r²SCAN stays 0.10 eV over where it began."], "note_on_the_runs": "A run of rough relaxations has up to four, with the time of all and the steps of the longest.", "run_times": ["rough r²SCAN relaxations of a search, in our DFT code, 61 runs (155 to 156 atoms): 69 to 2,154 s each on 4 vCPUs (AMD EPYC, Intel Xeon).", "relaxations with a learned potential, and not DFT, 2 runs (156 atoms): 6 to 8 s each on one shared H100.", "r²SCAN relaxation and single point, in our DFT code, 6 runs (155 to 156 atoms): 255 to 632 s each on 8 vCPUs (AMD EPYC, Intel Xeon).", "single points in HSE06, DD-PBE0, HISS, with the search for lower states, in our DFT code, 4 runs (155 to 156 atoms): 52 to 58 s each on one H100.", "HSE06 relaxation and single point, in our DFT code, 4 runs (155 to 156 atoms): 23 to 30 s each on one H100.", "r²SCAN force constants by finite differences, in our DFT code, 3 runs (156 atoms): 232 to 803 s each on 8 vCPUs (AMD EPYC, Intel Xeon).", "the molecule H₂ in each method, in our DFT code (2 atoms): 69 s on one H200.", "single points in r²SCAN, HSE06, DD-PBE0, HISS, with the search for lower states, in our DFT code (155 atoms): 185 s on one H100.", "single points in HSE06, with the search for lower states, in our DFT code (155 atoms): 44 s on one H100."]}